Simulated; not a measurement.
{"formula": "BaPtAg2", "space_group": "R3m", "property": "plasma frequency and Fermi velocity", "method": {"name": "r²SCAN", "program": "The DFT code and BoltzTraP2 26.3.1", "known_error": "In our tests on 28 metals, its plasma frequencies missed the measured ones by 13% in the median and were mostly too high, most of all in the magnets Fe and FeSn, at 1.7 and 2.6 times the measured."}, "notes": ["BoltzTraP2 interpolated the bands from 1465 irreducible k-points. The sums over the Fermi surface are at 300 K, without spin–orbit coupling. The plasma frequency is Drude's, unscreened. All electrons are taken to have one mean free path λ, which isn't calculated. Correlations that make electrons heavier are left out."], "values": {"plasma_frequency_eV": 4.51, "rms_fermi_velocity_1e5_m_per_s": 7.08, "resistivity_times_mean_free_path_1e-16_ohm_m2": 18.0, "lowest_plasma_frequency_eV": 2.84, "highest_plasma_frequency_eV": 5.14, "resistivity_times_mean_free_path_along_best_axis_1e-16_ohm_m2": 14.1, "resistivity_times_mean_free_path_along_worst_axis_1e-16_ohm_m2": 40.5}, "structure": {"cell": {"a": 4.711, "c": 16.173}, "sites": [["Ba", "3a", 0, 0, 0], ["Pt", "3a", 0, 0, 0.1942], ["Ag", "3a", 0, 0, 0.5109], ["Ag", "3a", 0, 0, 0.8069]], "relaxed_in": "r²SCAN", "starting_structure": "a calculated one from the Alexandria database"}, "ground_state": {"method": "r²SCAN", "program": "dft", "energy_above_hull_meV_per_atom": 102, "magnetic_order": "none"}, "notes_on_the_results": {"notes": ["The plasma frequency is 5.14 eV in the ab plane and 2.84 along c, with a root mean square of 4.51. On their own k-mesh, these sums have 0.40 states per eV and atom at the Fermi level.", "The resistivity times λ is 14.1 × 10⁻¹⁶ Ω m² in the ab plane and 40.5 along c, with a harmonic mean of 18.0."]}, "run_times": {"this_property": ["r²SCAN single point with band energies, 5 runs (4 atoms, 500 k-points): from 20 s (bands at 80 k-points) to 57 s (bands at 320 k-points) on 4 vCPUs (Intel Xeon), summing to 3.3 min.", "r²SCAN single point with band energies, 2 runs (4 atoms, 500 k-points): 22 s (bands at 550 k-points) and 25 s (bands at 1,465 k-points) on 16 vCPUs (Intel Xeon).", "BoltzTraP2, band interpolation and Boltzmann transport, 4 runs (4 atoms, 2 bands): from 6 s (208 irreducible k-points) to 14 s (1,465 irreducible k-points) on 4 vCPUs (AMD EPYC), summing to 33 s.", "Together these used 28 vCPU-minutes."]}}